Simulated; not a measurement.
{"formula": "Pd6SnSbTe", "space_group": "I4mm", "property": "relaxed structure and formation energy", "method": {"name": "r²SCAN", "program": "dft", "known_error": "On compounds other than oxides and halides in our tests, it missed measured formation enthalpies by 0.06 eV per atom and volumes by 1.6% on average. Its competing phases and elements may have used any of our builds. Put on one zero, their energies agreed within 0.13 meV per atom in nine of ten, but about one magnetic run in fifty ended in another state."}, "notes": ["A learned potential took the relaxation's first steps, and DFT finished it. No distortion of lower symmetry was looked for, except any that an order of spins or orbitals brings, so the crystal may be unstable against one.", "The values with spin–orbit coupling rest on a further run, with no atom moved. All the others leave it out.", "The hull is built from a list of measured and predicted phases of these elements, in the same method. Most of those were relaxed by a learned potential and then loosely by DFT, which in a few left the potential's cell as it was.", "In our tests the cohesive energies of 22 transition metals missed by 0.4 eV per atom on average, and a compound carries its elements' errors in proportion.", "The states at the Fermi level are averaged over about 0.1 eV.", "A label such as Pd1 counts that element's sites, in the structure's order.", "Our list of phases has no other structure of this formula, so none was compared."], "structure": {"cell": {"a": 4.026, "c": 20.844}, "sites": [["Pd", "2a", 0, 0, 0], ["Pd", "2a", 0, 0, 0.3001], ["Pd", "4b", 0, 0.5, 0.0955], ["Pd", "4b", 0, 0.5, 0.4051], ["Sn", "2a", 0, 0, 0.499], ["Sb", "2a", 0, 0, 0.1765], ["Te", "2a", 0, 0, 0.8154]], "relaxed_in": "r²SCAN", "before_relaxation": {"source": "a calculated one, made by putting other elements into a structure from the Materials Project or the Crystallography Open Database and relaxing it with the learned potential PET-OMat", "space_group": "I4mm", "cell": {"a": 4.067, "c": 20.957}, "sites": [["Pd", "2a", 0, 0, 0], ["Pd", "2a", 0, 0, 0.3005], ["Pd", "4b", 0, 0.5, 0.0959], ["Pd", "4b", 0, 0.5, 0.4048], ["Sn", "2a", 0, 0, 0.4996], ["Sb", "2a", 0, 0, 0.1764], ["Te", "2a", 0, 0, 0.8158]]}}, "values": {"formation_energy_eV_per_atom": -0.43, "energy_above_hull_meV_per_atom": 32, "cohesive_energy_eV_per_atom": 4.06, "band_gap_eV": 0.0, "states_at_fermi_level_per_eV_per_atom": 0.3, "unenhanced_sommerfeld_coefficient_mJ_per_K2_per_mol_of_atoms": 0.7, "density_g_per_cm3": 9.89, "volume_Å3_per_atom": 18.77, "magnetic_order": "none", "formation_energy_with_spin_orbit_eV_per_atom": -0.422, "band_gap_with_spin_orbit_eV": 0.0, "states_at_fermi_level_with_spin_orbit_per_eV_per_atom": 0.3, "dimensions_of_bonding": 3, "is_polar": true, "nearest_neighbours_Å": {"Pd–Sb": 2.58, "Pd–Te": 2.75, "Pd–Sn": 2.81, "Pd–Pd": 2.82}, "neighbours": {"Pd1": "8 Pd (4 at 2.82 and 4 at 2.83 Å) and 4 Sn at 2.85 Å [cuboctahedron]", "Pd2": "1 Sb at 2.58 Å, 4 Te at 2.86 Å and 4 Pd at 2.97 Å", "Pd3": "2 Sb at 2.63 Å, 6 Pd (2 at 2.83 and 4 at 2.85 Å) and 2 Sn at 2.85 Å", "Pd4": "2 Te at 2.75 Å, 2 Sn at 2.81 Å and 8 Pd (2 at 2.82, 4 at 2.85 and 2 at 2.97 Å)", "Sn": "12 Pd (4 at 2.81 and 8 at 2.85 Å) [cuboctahedron]", "Sb": "5 Pd (1 at 2.58 and 4 at 2.63 Å)", "Te": "8 Pd (4 at 2.75 and 4 at 2.86 Å)"}, "lowest_mixture_of_other_formulas": [{"formula": "Pd5SnTe2", "space_group": "I4/mmm", "share_of_atoms": 0.444, "formation_energy_eV_per_atom": -0.447, "structure_is_from": "Alexandria"}, {"formula": "Pd8Sb3", "space_group": "R-3c", "share_of_atoms": 0.306, "formation_energy_eV_per_atom": -0.45, "structure_is_from": "the Materials Project"}, {"formula": "Pd2Sn", "space_group": "Pnma", "share_of_atoms": 0.167, "formation_energy_eV_per_atom": -0.528, "structure_is_from": "the Materials Project"}, {"formula": "Pd2Sb", "space_group": "Cmc2_1", "share_of_atoms": 0.083, "formation_energy_eV_per_atom": -0.446, "structure_is_from": "the Materials Project"}], "energy_above_that_mixture_meV_per_atom": 32}, "notes_on_the_results": {"notes": ["Through its 4 Te, Pd2 shares edges with 8 Pd, and corners with 12 Pd (Pd–Te–Pd 126 to 167°). Through its 2 Te, Pd4 shares edges with 2 Pd, and corners with 10 Pd (Pd–Te–Pd 62 to 126°). That count leaves out Sn and Sb.", "The formation energy is relative to fcc Pd (ferromagnetic in r²SCAN, unlike the real metal; the moments lower that metal by about 10 meV per Pd atom), grey Sn, rhombohedral Sb and trigonal Te.", "No lower state came from starting with parallel spins."]}, "run_times": {"relaxation_and_ground_state": ["r²SCAN single point, 3 runs (9 atoms): from 13 s (243 k-points, light settings) to 71 s (243 k-points, spin-polarised, light settings) on 4 vCPUs, summing to 1.9 min.", "r²SCAN single point (9 atoms, 243 k-points, spin-polarised, light settings): 3 s on one H100 GPU.", "r²SCAN single point (9 atoms, 576 k-points): 9 s on 16 vCPUs (AMD EPYC).", "r²SCAN relaxation, 2 runs (9 atoms): 38 s (243 k-points, 6 steps) and 72 s (576 k-points, 4 steps) on 4 vCPUs (Intel Xeon).", "r²SCAN single point with band energies (9 atoms, 256 k-points, bands at 157 k-points): 44 s on 4 vCPUs (Intel Xeon 6975P-C).", "r²SCAN single point with density of states (9 atoms, 147 k-points, 1,176-point k-mesh for the density of states): 33 s on 4 vCPUs (Intel Xeon 6975P-C).", "r²SCAN+SOC single point with density of states (9 atoms, 147 k-points, 1,176-point k-mesh for the density of states): 33 s on 16 vCPUs (AMD EPYC).", "Together these used 31 vCPU-minutes and 3 s of an H100."]}}